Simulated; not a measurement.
{"formula": "GaV3O8", "space_group": "Cm", "property": "infrared spectrum", "method": {"name": "PBEsol+U (U = 2.4 eV on V), from the harmonic vibrations at Γ and the Born charges", "program": "dft", "known_error": "In our tests of r²SCAN on 200 measured infrared and Raman lines of 41 crystals, half of the frequencies were within 1.6% and nine in ten within 7%, soft ones worst, but no intensity was compared with a measurement; none of those tests was in PBEsol+U."}, "notes": ["By symmetry, the optical modes are 22A′ + 11A″, seen in both Raman and infrared spectra.", "The remaining notes are on the crystal's structure and ground state.", "r²SCAN+U can choose the wrong magnetic order, or give one to a crystal that really has none.", "A U can give moments to a compound with one d electron that really has none, as it does the metal SrVO₃, and VO₂, whose ions really pair."], "caution": "Some of these results are doubtful; see the notes after them.", "values": {"infrared_active_lines": 33, "strongest_line_cm-1": null, "as_calculated_for_the_unstable_structure": {"strongest_line_cm-1": 520, "its_intensity_km_per_mol": 2084, "total_intensity_km_per_mol": 15327, "highest_polar_longitudinal_frequency_cm-1": 969, "lines": [{"frequency_cm-1": -45, "symmetry": "A″ (∥ b)", "relative_intensity": 75, "raman_active": true, "kinetic_energy": "V 90%", "motion": "stretches V–O"}, {"frequency_cm-1": 213, "symmetry": "A′ (⊥ b)", "relative_intensity": 32, "raman_active": true, "kinetic_energy": "O 49%, V 26%, Ga 25%"}, {"frequency_cm-1": 255, "symmetry": "A″ (∥ b)", "relative_intensity": 47, "raman_active": true, "kinetic_energy": "O 83%"}, {"frequency_cm-1": 396, "symmetry": "A′ (⊥ b)", "relative_intensity": 33, "raman_active": true, "kinetic_energy": "O 59%, V 38%"}, {"frequency_cm-1": 439, "symmetry": "A″ (∥ b)", "relative_intensity": 78, "raman_active": true, "kinetic_energy": "O 94%", "motion": "stretches V–O"}, {"frequency_cm-1": 475, "symmetry": "A′ (⊥ b)", "relative_intensity": 30, "raman_active": true, "kinetic_energy": "O 77%, V 23%"}, {"frequency_cm-1": 495, "symmetry": "A′ (⊥ b)", "relative_intensity": 64, "raman_active": true, "kinetic_energy": "O 75%, V 23%", "motion": "stretches V–O"}, {"frequency_cm-1": 520, "symmetry": "A″ (∥ b)", "relative_intensity": 100, "raman_active": true, "kinetic_energy": "O 82%, V 18%", "motion": "stretches V–O"}, {"frequency_cm-1": 789, "symmetry": "A′ (⊥ b)", "relative_intensity": 50, "raman_active": true, "kinetic_energy": "O 75%, V 25%", "motion": "stretches V–O"}, {"frequency_cm-1": 932, "symmetry": "A′ (⊥ b)", "relative_intensity": 49, "raman_active": true, "kinetic_energy": "O 84%, V 16%", "motion": "stretches V–O"}], "all_absorbing_lines_cm-1": [-45, 140, 153, 155, 167, 213, 214, 235, 240, 255, 280, 288, 303, 309, 310, 338, 353, 385, 396, 420, 439, 456, 472, 475, 495, 510, 520, 643, 659, 699, 789, 817, 932], "their_relative_intensities": [75, 3, 2, 4, 0, 32, 1, 19, 3, 47, 3, 7, 4, 15, 22, 19, 4, 11, 33, 0, 78, 29, 6, 30, 64, 0, 100, 4, 1, 1, 50, 19, 49]}}, "structure": {"cell": {"a": 11.843, "b": 3.723, "c": 6.476, "beta": 106.94}, "sites": [["Ga", "2a", 0, 0, 0], ["V", "2a", 0.0915, 0, 0.5697], ["V", "2a", 0.3017, 0, 0.0346], ["V", "2a", 0.3971, 0, 0.6141], ["O", "2a", 0.0618, 0, 0.3034], ["O", "2a", 0.1511, 0, 0.9446], ["O", "2a", 0.2567, 0, 0.6487], ["O", "2a", 0.3378, 0, 0.3016], ["O", "2a", 0.4578, 0, 0.9492], ["O", "2a", 0.563, 0, 0.612], ["O", "2a", 0.8309, 0, 1.0017], ["O", "2a", 0.9412, 0, 0.6532]], "relaxed_in": "r²SCAN+U (U = 1 eV on V)", "starting_structure": "a calculated one from the Alexandria database"}, "ground_state": {"method": "r²SCAN+U", "program": "dft", "energy_above_hull_meV_per_atom": 29, "magnetic_order": "ferromagnetic", "kind_of_order_is_decided_in_this_method": false}, "notes_on_the_results": {"notes": ["For one entry of the Born tensor of the site O3, PBEsol+U, on its own structure, gives −0.35 e and HSE06 gives −3.61 e. So large a difference is rare in our runs, and either calculation's Born charges may be far off, as may any figure that rests on them.", "Perturbation theory here doesn't take r²SCAN+U with spin, so the crystal was relaxed again in PBEsol+U, with a U of 2.4 eV on V. These results are for that crystal, and the structure that is given is the one from which it began. The new cell is 0.3% smaller, and its gap on the k-mesh is 0.65 eV.", "No line or strength counts as a value, since the structure is unstable.", "The Born charges, as means over directions and each element's atoms, are 3.86 for Ga, 4.66 for V and −2.23 for O.", "An imaginary frequency means that in PBEsol+U the crystal would distort along that vibration. Moving the atoms along the vibration at 45i cm⁻¹ would lower the space group to P1.", "The lines are at their harmonic, transverse frequencies, and a negative one is imaginary. Stability away from Γ wasn't calculated. Only some are described one by one, mostly the strongest. Intensities are areas, averaged over directions and for a mole of the formula as it's written. A relative one has the largest as 100. Brackets give the direction of the field that is absorbed. Only the main shares of the kinetic energy are given. A line with no motion named may still stretch bonds.", "The remaining notes are on the crystal's structure and ground state.", "Another structure of this formula, one from Alexandria in space group Cm too, with much the same sites, lies 5 meV per atom below the crystal.", "The magnetic order is undecided, since the lowest states are too close to rank with confidence."]}, "run_times": {"this_property": ["PBEsol+U single point, 5 runs (12 atoms, spin-polarised): from 10 s (36 k-points, light settings) to 95 s (288 k-points) on 4 vCPUs (Intel Xeon), summing to 3.4 min.", "PBEsol+U search for the lowest filling of the orbitals, 2 runs (12 atoms, 30 k-points, spin-polarised, light settings): 18 to 54 s each on 4 vCPUs (Intel Xeon).", "PBEsol+U relaxation (12 atoms, 144 k-points, spin-polarised, 10 steps): 2.5 min on 16 vCPUs (Intel Xeon).", "PBEsol+U single point with band energies, 3 runs (12 atoms, 288 k-points, spin-polarised): from 23 s (bands at 11 k-points) to 35 s (bands at 239 k-points) on 16 vCPUs, summing to 87 s.", "PBEsol+U DFPT Γ-point phonons, permittivity and Born charges with their ground state (12 atoms, 288 k-points, 288-point k-mesh for the field's response in a reduced basis, spin-polarised): 49 min on 16 vCPUs (AMD EPYC).", "Together these used 14 vCPU-hours."]}}